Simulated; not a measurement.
{"formula": "Ti5NbC6", "space_group": "C2/m", "property": "pair of antisites", "of": {"defect": "Nb and Ti on each other's sites", "charge": 0}, "method": {"name": "r²SCAN supercell, relaxed in a fixed cell", "program": "dft", "known_error": "It wasn't checked against measurement; in our tests larger cells changed it by up to 0.52 eV, and may change it by more where the two atoms aren't neighbours or leave their sites."}, "notes": ["Two nearby atoms of unlike elements, from among Nb and Ti, were exchanged in a supercell of 96 atoms that repeats every 10.7 Å, and all atoms were relaxed in the fixed cell.", "An element's sites are numbered in the order in which the structure lists them."], "structure": {"cell": {"a": 5.335, "b": 9.239, "c": 5.334, "beta": 109.47}, "sites": [["Ti", "2a", 0, 0, 0], ["Ti", "4g", 0, 0.3326, 0], ["Ti", "4h", 0, 0.1665, 0.5], ["Nb", "2d", 0, 0.5, 0.5], ["C", "4i", 0.2479, 0, 0.7513], ["C", "8j", 0.2481, 0.1679, 0.2481]], "relaxed_in": "r²SCAN", "starting_structure": "a calculated one from the Alexandria database"}, "values": {"energy_to_exchange_two_nearby_atoms_eV": 0.06}, "ground_state": {"method": "r²SCAN", "program": "dft", "energy_above_hull_meV_per_atom": 0, "magnetic_order": "none"}, "notes_on_the_results": {"notes": ["The cheapest pair is Nb–Ti2 (3.08 Å), whose exchange takes 0.06 eV.", "The mean distance to the atoms that were nearest to each site goes from 2.19 to 2.17 Å with Ti on Nb's site (6 C) and from 2.17 to 2.19 Å with Nb on Ti2's site (6 C).", "A learned potential (PET-OMat) gave DFT its first guesses, and found no other low minimum by pushing the atoms around this pair, leaving aside any in which it goes back. Also relaxed: Nb–Ti1 (3.08 Å), at the same energy; Nb–Ti3 (3.08 Å), 0.02 eV higher."]}, "run_times": {"this_property": ["The learned potential PET-OMat, relaxations of a supercell with an antisite pair (96 atoms, 3 defect positions): 25 s on 16 vCPUs (AMD EPYC).", "r²SCAN relaxation in a fixed cell, 2 runs (96 atoms, 3×3×3 k-mesh, 4 steps): 53 s to 2.0 min each on 16 vCPUs (AMD EPYC).", "r²SCAN relaxation in a fixed cell, 2 runs (96 atoms, 3×3×3 k-mesh, 4 steps): 7 s each on one H100 GPU.", "r²SCAN single point, 4 runs: from 4 s (12 atoms, 1,280 k-points) to 9 s (96 atoms, 160 k-points) on one H100 GPU, summing to 28 s.", "r²SCAN single point, 6 runs (96 atoms): from 69 s (3×3×3 k-mesh, spin-polarised) to 5.1 min (160 k-points) on 16 vCPUs (AMD EPYC), summing to 17 min.", "r²SCAN single point (12 atoms, 216 k-points): 19 s on 4 vCPUs (Intel Xeon 6975P-C).", "Together these used 5.4 vCPU-hours and 41 s of an H100.", "Its runs, timed or not, include those on the perfect crystal."]}}